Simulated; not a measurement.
{"formula": "GaAl3O6", "space_group": "P-1", "property": "a calculation that gave no result", "of": {"calculation": "a search for hops corrected by DFT", "settings": {"ion": "O", "by": "vacancy", "directions": 1}}, "method": {"name": "a search for hops corrected by DFT, for the crystal as relaxed in r²SCAN", "program": "UPET 0.3.1, and the DFT code"}, "notes": ["The remaining notes are on the crystal's structure and ground state.", "The gap in r²SCAN is typically 20 to 30% too narrow, by our tests."], "structure": {"cell": {"a": 5.67, "b": 5.864, "c": 6.13, "alpha": 76.17, "beta": 76.28, "gamma": 89.99}, "sites": [["Ga", "2i", 0.2041, 0.2051, 0.181], ["Al", "2i", 0.2035, 0.7043, 0.1822], ["Al", "2i", 0.3173, 0.0799, 0.6822], ["Al", "2i", 0.3179, 0.579, 0.6813], ["O", "2i", 0.1093, 0.3299, 0.6803], ["O", "2i", 0.1165, 0.8329, 0.6678], ["O", "2i", 0.2577, 0.5078, 0.003], ["O", "2i", 0.2586, 0.9907, 0.0034], ["O", "2i", 0.433, 0.6613, 0.3453], ["O", "2i", 0.4389, 0.1643, 0.3518]], "relaxed_in": "r²SCAN", "starting_structure": "an ordered model of a disordered alloy, made by putting other elements into a structure from the Materials Project or the Crystallography Open Database and relaxing it with the learned potential PET-OMat"}, "ground_state": {"method": "r²SCAN", "program": "dft", "energy_above_hull_meV_per_atom": 12, "magnetic_order": "none"}, "notes_on_the_results": {"notes": ["No barrier is given for O by vacancies, since DFT moves the vacancy's atoms so far from the learned potential's places that it may be another one. The search ran in the learned potential PET-OMat, in a supercell of 80 atoms that repeats every 8.4 Å, with the crystal's lattice held. The vacancy is made by removing O²⁻, against a uniform background charge. As the potential relaxes it in this supercell, without DFT, the vacancy is lowest at O2. It is 0.02 eV higher at O3, 0.09 eV higher at O4, 0.40 eV higher at O6 and 1.45 eV higher at O1. In r²SCAN, O2 is the lowest, and O6 is 0.27 eV higher, O1 is 0.32 eV higher, O5 is 0.45 eV higher, O3 is 0.91 eV higher and O4 is 1.14 eV higher. As DFT relaxed O2, an atom moved 1.4 Å, so its energy may be another form's. As DFT relaxed O3, an atom moved 0.9 Å, so its energy may be another form's. As DFT relaxed O4, an atom moved 1.0 Å, so its energy may be another form's. As DFT relaxed O6, an atom moved 1.3 Å, so its energy may be another form's. As DFT relaxed O1, an atom moved 1.3 Å, so its energy may be another form's. As DFT relaxed O5, an atom moved 1.1 Å, so its energy may be another form's. Energies are counted from the vacancy's lowest form, and the potential's values, in the same supercell, are in brackets. Those come from structures that the potential relaxed and DFT didn't. The vacancy's hops calculated in r²SCAN are one from O2 to O2, of 3.03 Å, with its saddle at 1.60 eV (2.48); one from O2 to O4, of 2.73 Å along [112], at 2.25 eV (2.56); one from O2 to O4, of 2.94 Å, at 3.44 eV (2.80). DFT's steps broke off before they had settled the saddle at 3.44 eV, so that energy is only the last step's, and is no result. The potential's own energies, on structures that it relaxed and DFT didn't, give 2.80 eV in this supercell. DFT has no energy for the saddle that limits the path, and each figure that it has comes from a run that broke down, so it is no result. Within one search, any second potential only recalculates the energies, with no atom moved, and its figures aren't given here."]}, "run_times": {"this_calculation": ["The learned potential PET-MAD, relaxations and nudged elastic bands for a vacancy's hops (79 atoms, at least 32 paths, minima and saddles relaxed again with 319 atoms): 54 min on 16 vCPUs (AMD EPYC).", "The learned potential PET-OMat, relaxations and nudged elastic bands for a vacancy's hops (79 atoms, at least 24 paths, minima and saddles relaxed again with 319 atoms): 34 min on 16 vCPUs (AMD EPYC).", "The learned potential PET-OMat, finite-difference Hessian to precondition DFT's steps, 9 runs (79 atoms): 65 s to 2.0 min each on 4 vCPUs (AMD EPYC), summing to 16 min.", "r²SCAN single point, 84 runs (79 atoms, 1 k-point, charged cell): 13 to 19 s each on 4 vCPUs (AMD EPYC), summing to 22 min.", "Together these used 26 vCPU-hours."]}}